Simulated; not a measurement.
{"formula": "Cs3BaCa2H9", "space_group": "P-3m1", "property": "orbital make-up of the electronic states", "method": {"name": "r²SCAN, with Löwdin's projections of the states", "program": "our DFT code", "known_error": "In our tests on 61 crystals, our DFT code and VASP agreed within 0.05 eV on a centre and 1 point on a share nine times in ten, but another choice of orbitals often changes a share by 10 to 60% of itself, and typically moves a centre by 0.1 eV, or by 0.3 for an early metal's d and 0.7 for a metal's p."}, "notes": ["Our DFT code projects the states on free atoms' orbitals, made orthogonal by Löwdin's method, and our own script averages over energy, so counts and shares are approximate.", "A shell's centre is the mean energy of the middle 80% of its filled states, over all its element's atoms, and its marks are the means around their 10% and 90% points. Its count includes its share of the bonds, so a formally empty shell has one too.", "Energies are from the valence-band top, and states are counted down to −12 eV, or −17 for Cs 5p and Ba 5p. A shell may have gaps between its marks, so its centre is a mean and needn't be a level. Weight in a distant band can pull a mark far out, and the centre too.", "The shares of the highest filled and the lowest empty state are means over any states that are degenerate with them. Those within 0.3 eV can differ, since a flatter band nearby can outweigh that state.", "The rest of the states lies in shells that aren't named, such as most elements' outer s, or in no orbital, as between the atoms. Most metals' empty p shells aren't projected on, so their neighbours' counts and shares take in part of that weight.", "The empty d shells of Ba and Ca are projected on for the shares, and not for the counts.", "The empty d shell of Cs isn't projected on, so the other atoms' shares take in part of that weight.", "The d shells of Ba and Ca are wide enough to take in part of the neighbours' states, so their weight in the filled states can be too high.", "These states are calculated without spin–orbit coupling, which would split Ba 5p and Cs 5p.", "The remaining notes are on the crystal's structure and ground state.", "The gap in r²SCAN is typically 20 to 30% too narrow, by our tests."], "structure": {"cell": {"a": 6.739, "c": 8.31}, "sites": [["Cs", "1a", 0, 0, 0], ["Cs", "2d", "1/3", "2/3", 0.3266], ["Ba", "1b", 0, 0, 0.5], ["Ca", "2d", "1/3", "2/3", 0.8454], ["H", "3e", 0.5, 0, 0], ["H", "6i", 0.1776, 0.8224, 0.6848]], "relaxed_in": "r²SCAN", "starting_structure": "a calculated one from the Alexandria database"}, "values": {"filled_shells": {"Cs 5p": {"electrons_per_atom": 6.0, "centre_eV": -7.7, "lower_mark_eV": -7.9, "upper_mark_eV": -7.5}, "Ba 5p": {"electrons_per_atom": 6.0, "centre_eV": -11.74, "lower_mark_eV": -11.8, "upper_mark_eV": -11.5}, "H 1s": {"electrons_per_atom": 1.7, "centre_eV": -0.66, "lower_mark_eV": -1.6, "upper_mark_eV": -0.2}}, "shares_within_0.3_eV_of_the_valence_band_top_percent": {"H 1s": 81, "Ca 3d": 9, "the rest": 9}, "shares_within_0.3_eV_of_the_conduction_band_bottom_percent": {"Ba 5d": 45, "Ca 3d": 27, "H 1s": 2, "the rest": 26}, "shares_of_the_highest_filled_state_percent": {"H 1s": 89, "Ca 3d": 4, "the rest": 6}, "shares_of_the_lowest_empty_state_percent": {"Ba 5d": 43, "Ca 3d": 28, "the rest": 29}}, "ground_state": {"method": "r²SCAN", "program": "our DFT code", "energy_above_hull_meV_per_atom": 33, "magnetic_order": "none"}, "notes_on_the_results": {"notes": ["The highest energy at which Cs 5p holds most of the states is −7.45 eV, and the next band begins 4.90 eV above that. The highest energy at which Ba 5p holds most of the states is −11.70 eV, and the next band begins 3.75 eV above that."]}, "run_times": {"this_property": ["Our DFT code, r²SCAN single point with density of states, 2 runs (15 atoms, 75 k-points, 700-point k-mesh for the density of states): 19 to 22 s each on 16 vCPUs (Intel Xeon).", "Of these, the runs added for the analysis of the shells (methods run: r²SCAN) used 5.9 vCPU-minutes.", "Of these, the runs added for the analysis of the band edges (methods run: r²SCAN) used 5.1 vCPU-minutes.", "A calculation may also rest on runs that weren't added for it."]}}